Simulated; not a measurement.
{"formula": "CsBCl3", "space_group": "Pnnm", "property": "spin–orbit splittings at the band edges", "method": {"name": "r²SCAN with spin–orbit coupling", "program": "dft", "known_error": "In our tests on 11 semiconductors with no atom heavier than tellurium, r²SCAN's split-off energies were typically 5% under the measured ones (in Carrier and Wei, arXiv:cond-mat/0403409), while its gaps are usually too narrow, and its spin splittings have had only one test against measurement (Sakano et al., arXiv:1205.3005)."}, "notes": ["The bands, and so the gap, were made self-consistent with spin–orbit coupling, with no atom moved.", "The crystal has an inversion, which with time reversal keeps every level twofold, so no band's spins are split.", "Coordinates of k are in the reciprocal axes of the conventional cell.", "The remaining notes are on the crystal's structure and ground state.", "The gap of a halide in r²SCAN+rVV10 is typically 25 to 35% too narrow, by our tests."], "structure": {"cell": {"a": 7.44, "b": 10.137, "c": 7.055}, "sites": [["Cs", "4g", 0.0207, 0.2441, 0], ["B", "4g", 0.4042, 0.546, 0], ["Cl", "4g", 0.4571, 0.7295, 0], ["Cl", "8h", 0.2397, 0.01, 0.2832]], "relaxed_in": "r²SCAN+rVV10", "starting_structure": "a calculated one from the Alexandria database"}, "values": {"r²SCAN_gap_without_the_coupling_eV": 5.38, "r²SCAN_gap_with_the_coupling_eV": 5.38, "valence_top_at": "zone-boundary point k = (0.5, 0.5, 0.5)", "conduction_bottom_at": "zone-boundary point k = (0, 0.5, 0.5)", "valence_spin_splitting_meV": 0, "valence_spin_splitting_coefficient_α_eV_Å": 0, "conduction_spin_splitting_meV": 0, "conduction_spin_splitting_coefficient_α_eV_Å": 0}, "ground_state": {"method": "r²SCAN+rVV10", "program": "dft", "energy_above_hull_meV_per_atom": 14, "magnetic_order": "none"}, "notes_on_the_results": {"notes": ["Without the coupling, neither edge is a threefold level that lies clear of the other bands, so no split-off energy is given."]}, "run_times": {"this_property": ["r²SCAN single point, 2 runs (20 atoms): 19 s (24 k-points) and 29 s (72 k-points) on 4 vCPUs (Intel Xeon).", "r²SCAN single point with band energies, 2 runs (20 atoms, 24 k-points): 11 s (bands at 19 k-points) and 18 s (bands at 44 k-points) on 16 vCPUs (Intel Xeon).", "r²SCAN+SOC single point with band energies (20 atoms, 24 k-points, with a search for the band edges over many further k-points): 35 s on 16 vCPUs (Intel Xeon).", "Together these used 20 vCPU-minutes."]}}